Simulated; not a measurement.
{"material": "amorphous SiO₂/largely crystalline HfO₂ with an oxide layer of 75% Lu and 25% Pm", "family": "dipole layers between amorphous silica and largely crystalline hafnia", "design": {"dopant": "Pm", "codopant": "Lu", "share": 75}, "added_cations_1e14_per_cm2": {"Lu": 5.44, "Pm": 1.81}, "method": "Learned potentials made this structure. NEP89 quenched the two films, and PET-MAD relaxed them, and then, with every mass set to 25 u, melted the middle of the stack at 5000 K, held it at 3200 K for 4.5 ps, cooled it to 1400 K in 9 ps and then to 100 K, and relaxed it. r²SCAN in our DFT code at 500 eV (PAW, Γ point, dipole correction) then relaxed it for up to 12 steps, towards 0.12 eV/Å. Atoms tagged 0 stayed where the potentials put them, and those tagged 2 moved as one body. The undoped stacks' and crystalline oxides' values were calculated beforehand in our DFT code, with the same PAW files. A threshold shift is the vacuum step of a blank, which is the same stack with a layer of HfO₂, less this stack's. The learned potential is poor for open 4f shells, so it melted La in place of Pm, and only the DFT relaxation tells the two apart. There Pm is trivalent, with its 4f electrons held in the core, so their levels are left out of the gap.", "check_against_measurements": "This method missed its check: for six elements, differences between mean shifts were 0.32 V off, where 0.25 was allowed and predicting no change gives 0.44. That supports a large change's direction, and not its size. The other quantities are unchecked. No measured shift was compared for Lu. No measured shift was compared for Pm.", "limits": "There is no silicon channel, gate metal or fixed charge, and the layer was put at the interface by hand. The potentials have no explicit long-range electrostatics. PET-MAD's energies favour large dipoles more than r²SCAN's do, so it probably exaggerates differences between layers. The slab's free faces can set its gap. The melt's height is fixed by an assumed volume for each oxide, which the added thickness mostly repeats.", "note": "This is one small glass. Its step scatters from glass to glass by 0.6 to 1.2 V, depending on the layer, so only the mean of many is a prediction. A state's shares are as our DFT code divides it among the atoms, and another division would give other shares.", "caution": "Some of these results are doubtful; see the notes after them.", "zero_of_the_shifts": "The blank only adds HfO₂ to HfO₂, which should shift nothing, yet its vacuum step lies 0.26 ± 0.05 V from that of the stack with no layer, for an unknown cause. So the zero of these shifts is unsure by about that much, and those from the blank were mostly more negative than the measured ones.", "threshold_shift_of_all_cells_V": {"mean": -0.288, "standard_error": 0.068, "cells": 128, "mean_from_the_stack_with_no_layer": -0.024}, "r2SCAN": {"vacuum_step_hafnia_less_silica_eV": -1.161, "slab_gap_eV": 3.633, "highest_filled_state_shares": {"O": 0.89, "Si": 0.04, "Hf": 0.0, "Lu": 0.07, "Pm": 0.0}, "lowest_empty_state_shares": {"O": 0.43, "Si": 0.0, "Hf": 0.56, "Lu": 0.0, "Pm": 0.0}, "threshold_shift_V": 0.614, "largest_force_left_eV_per_angstrom": 0.094, "dopants": {"Lu": {"effective_coordination_number": 5.03, "oxygen_bond_angstrom": 2.191, "share_of_its_oxygens_on_Si": 0.57, "share_of_its_oxygens_on_Hf": 0.54}, "Pm": {"effective_coordination_number": 5.17, "oxygen_bond_angstrom": 2.376, "share_of_its_oxygens_on_Si": 0.36, "share_of_its_oxygens_on_Hf": 0.64}}, "Si_O_Si_bridges": 40, "oxygens_on_one_Si": 16, "O_O_bonds": 0}, "structure_from_the_learned_potentials": {"cell_angstrom": [10.5, 10.5, 29.0], "elements": "O O Si Si O O O O O Si O O O Si Si Si O O Si O Si O O Si O Si O Si O O O O O O O Si Si O Si O Si Si Si O O O Si Si O Si O O O O Si O O Si O O O O O O Si O O O O O Si O Hf O O O O Hf Hf Hf O O O O O Hf O Hf O Hf O O O O Hf Hf O O Hf O O O Hf Hf Hf O O O O Hf O O Hf O O Hf Hf O O O O O O O O Hf O Hf O O O O Hf O O O Hf Hf O Hf O O Hf O Lu O O Lu Lu Lu O O Pm O Lu O O Pm O O O O Lu O", "tags": "01011100010100111110101100111011011000000010000101000001101110110101001122121222111121212111222212121112122211222112112212211112111212212221121211111111111111111111", "positions_angstrom": [[4.548, 9.423, 6.216], [9.933, 3.472, 9.228], [1.286, 8.733, 8.825], [0.779, 2.678, 9.647], [2.552, 4.041, 12.619], [9.217, 4.181, 16.513], [8.358, 1.677, 8.386], [8.595, 7.397, 7.679], [8.01, 4.345, 7.491], [7.783, 6.539, 10.725], [7.079, 8.586, 5.726], [0.888, 1.681, 10.954], [4.397, 6.359, 8.603], [4.321, 5.8, 7.106], [4.648, 9.716, 11.202], [9.826, 3.696, 15.08], [8.54, 7.961, 10.299], [3.89, 0.303, 10.182], [4.641, 6.69, 10.166], [0.946, 1.65, 8.368], [9.366, 7.143, 9.087], [2.76, 8.645, 8.137], [6.052, 1.591, 9.653], [6.37, 1.665, 14.801], [8.089, 6.135, 5.5], [7.242, 4.876, 6.147], [8.944, 9.645, 14.247], [4.375, 1.748, 9.691], [3.837, 9.877, 12.622], [6.336, 0.711, 5.244], [6.187, 10.043, 11.364], [4.164, 2.945, 10.758], [6.229, 2.314, 7.283], [5.929, 7.998, 14.088], [7.634, 1.759, 15.89], [0.662, 1.818, 6.757], [0.393, 9.435, 6.15], [3.767, 2.085, 8.218], [6.037, 2.273, 5.686], [2.039, 2.406, 6.181], [8.977, 3.139, 7.955], [6.831, 1.205, 8.284], [0.294, 0.133, 11.144], [0.237, 0.528, 5.851], [6.647, 10.227, 7.663], [4.456, 2.57, 5.545], [3.451, 2.866, 6.8], [0.006, 9.295, 13.856], [1.895, 8.942, 5.708], [3.055, 4.114, 11.084], [9.952, 2.892, 6.672], [6.951, 3.549, 5.174], [3.434, 4.455, 7.083], [9.718, 8.455, 5.557], [8.378, 7.651, 6.092], [0.452, 1.25, 17.755], [1.907, 3.813, 9.95], [3.227, 8.516, 6.563], [8.296, 3.377, 11.525], [3.676, 5.624, 10.948], [0.757, 9.749, 15.256], [3.613, 6.975, 6.236], [9.229, 0.203, 11.021], [6.208, 6.424, 10.47], [6.135, 9.835, 6.166], [8.756, 5.726, 9.674], [0.512, 7.299, 9.001], [4.296, 8.2, 10.609], [0.296, 9.447, 7.763], [5.799, 5.492, 6.54], [8.94, 4.54, 12.379], [1.145, 9.573, 10.209], [1.426, 10.407, 22.296], [5.261, 8.661, 21.817], [3.066, 7.34, 17.632], [0.058, 10.41, 23.769], [1.556, 7.172, 20.109], [9.263, 1.656, 23.396], [1.426, 6.907, 22.295], [9.263, 8.655, 23.399], [5.749, 4.416, 17.672], [8.046, 6.061, 12.272], [7.88, 10.004, 17.466], [9.312, 10.174, 19.779], [5.306, 6.91, 23.775], [0.368, 8.744, 19.581], [8.118, 10.406, 23.825], [9.717, 4.49, 19.939], [2.538, 1.657, 22.012], [2.296, 5.699, 18.313], [2.84, 1.782, 16.087], [8.765, 4.269, 13.998], [0.059, 6.91, 23.77], [8.118, 3.407, 23.823], [4.011, 8.655, 23.4], [6.675, 6.907, 22.301], [9.266, 7.724, 18.757], [0.011, 5.162, 21.812], [4.365, 9.051, 14.313], [7.786, 1.657, 22.013], [10.189, 2.096, 14.945], [2.902, 4.579, 16.855], [9.313, 6.217, 17.246], [1.426, 3.407, 22.295], [5.919, 5.21, 19.528], [8.117, 6.906, 23.826], [5.306, 10.409, 23.774], [7.787, 5.158, 22.012], [4.055, 10.395, 18.799], [5.066, 1.515, 19.696], [7.789, 8.656, 22.013], [5.307, 3.409, 23.775], [4.01, 5.156, 23.401], [3.413, 2.292, 18.665], [0.853, 3.278, 20.203], [4.011, 1.656, 23.402], [10.397, 1.422, 19.676], [6.567, 7.02, 20.216], [0.012, 8.661, 21.813], [5.26, 5.162, 21.818], [3.984, 5.674, 19.437], [0.058, 3.408, 23.768], [2.866, 3.408, 23.823], [5.933, 8.439, 18.203], [8.902, 2.733, 19.31], [2.425, 0.602, 17.66], [6.24, 3.315, 20.164], [6.675, 10.406, 22.302], [5.865, 1.739, 17.886], [0.286, 5.296, 18.586], [1.322, 9.292, 17.892], [2.866, 10.406, 23.824], [1.942, 8.191, 16.188], [0.011, 1.662, 21.81], [2.539, 8.657, 22.009], [1.405, 10.487, 20.178], [9.262, 5.157, 23.397], [6.674, 3.407, 22.301], [5.26, 1.662, 21.817], [4.248, 3.183, 16.928], [6.44, 10.452, 20.15], [2.865, 6.906, 23.822], [7.628, 8.976, 19.165], [2.538, 5.157, 22.011], [5.697, 10.2, 17.095], [10.451, 5.04, 12.151], [0.69, 10.31, 12.737], [7.551, 3.189, 17.623], [1.318, 5.886, 13.45], [7.525, 1.318, 11.479], [8.084, 5.165, 18.773], [8.232, 6.967, 15.869], [1.856, 2.196, 14.024], [5.298, 2.812, 15.26], [9.345, 0.386, 16.097], [2.82, 7.635, 14.45], [0.011, 7.716, 13.526], [4.162, 8.182, 19.665], [5.649, 0.175, 15.022], [0.619, 6.736, 16.49], [0.82, 4.296, 14.748], [6.876, 1.751, 13.326], [7.962, 7.658, 13.993], [3.526, 9.66, 16.231]]}, "structure_after_r2SCAN": {"cell_angstrom": [10.5, 10.5, 29.0], "elements": "O O Si Si O O O O O Si O O O Si Si Si O O Si O Si O O Si O Si O Si O O O O O O O Si Si O Si O Si Si Si O O O Si Si O Si O O O O Si O O Si O O O O O O Si O O O O O Si O Hf O O O O Hf Hf Hf O O O O O Hf O Hf O Hf O O O O Hf Hf O O Hf O O O Hf Hf Hf O O O O Hf O O Hf O O Hf Hf O O O O O O O O Hf O Hf O O O O Hf O O O Hf Hf O Hf O O Hf O Lu O O Lu Lu Lu O O Pm O Lu O O Pm O O O O Lu O", "tags": "01011100010100111110101100111011011000000010000101000001101110110101001122121222111121212111222212121112122211222112112212211112111212212221121211111111111111111111", "positions_angstrom": [[4.548, 9.423, 6.216], [9.941, 3.447, 9.23], [1.286, 8.733, 8.825], [0.758, 2.629, 9.676], [2.552, 3.841, 12.624], [9.113, 3.712, 16.379], [8.358, 1.677, 8.386], [8.595, 7.397, 7.679], [8.01, 4.345, 7.491], [7.791, 6.403, 10.682], [7.079, 8.586, 5.726], [0.847, 1.606, 10.984], [4.397, 6.359, 8.603], [4.321, 5.8, 7.106], [4.586, 9.589, 11.142], [9.73, 3.287, 14.934], [8.533, 7.853, 10.336], [3.854, 0.198, 10.127], [4.639, 6.573, 10.176], [0.946, 1.65, 8.368], [9.369, 7.112, 9.082], [2.76, 8.645, 8.137], [6.023, 1.522, 9.638], [6.344, 1.248, 14.729], [8.089, 6.135, 5.5], [7.242, 4.876, 6.147], [8.931, 9.319, 14.162], [4.354, 1.65, 9.669], [3.791, 9.7, 12.574], [6.336, 0.711, 5.244], [6.131, 9.886, 11.255], [4.163, 2.795, 10.786], [6.229, 2.314, 7.283], [5.884, 7.642, 13.963], [7.603, 1.304, 15.818], [0.662, 1.818, 6.757], [0.393, 9.435, 6.15], [3.767, 2.085, 8.218], [6.037, 2.273, 5.686], [2.039, 2.406, 6.181], [8.977, 3.139, 7.955], [6.831, 1.205, 8.284], [0.289, 0.04, 11.142], [0.237, 0.528, 5.851], [6.647, 10.227, 7.663], [4.456, 2.57, 5.545], [3.451, 2.866, 6.8], [-0.003, 9.003, 13.758], [1.895, 8.942, 5.708], [3.076, 3.969, 11.102], [9.952, 2.892, 6.672], [6.951, 3.549, 5.174], [3.434, 4.455, 7.083], [9.718, 8.455, 5.557], [8.378, 7.651, 6.092], [0.393, 0.743, 17.627], [1.921, 3.721, 9.971], [3.227, 8.516, 6.563], [8.162, 3.193, 11.353], [3.714, 5.466, 10.945], [0.743, 9.338, 15.185], [3.613, 6.975, 6.236], [9.237, 0.044, 10.939], [6.214, 6.326, 10.449], [6.135, 9.835, 6.166], [8.778, 5.662, 9.601], [0.512, 7.299, 9.001], [4.233, 8.063, 10.61], [0.296, 9.447, 7.763], [5.799, 5.492, 6.54], [8.869, 4.271, 12.265], [1.195, 9.54, 10.216], [1.328, 9.814, 22.162], [5.163, 8.068, 21.683], [3.065, 6.935, 17.516], [-0.04, 9.818, 23.635], [1.473, 6.609, 19.948], [9.165, 1.063, 23.262], [1.327, 6.314, 22.161], [9.165, 8.062, 23.265], [5.652, 3.895, 17.588], [8.04, 5.818, 12.196], [7.859, 9.504, 17.329], [9.245, 9.617, 19.665], [5.208, 6.317, 23.641], [0.327, 8.201, 19.445], [8.02, 9.813, 23.69], [9.654, 3.925, 19.796], [2.44, 1.064, 21.878], [2.219, 5.297, 18.163], [2.727, 1.346, 15.915], [8.687, 3.894, 13.858], [-0.04, 6.317, 23.635], [8.02, 2.814, 23.689], [3.912, 8.062, 23.266], [6.576, 6.314, 22.167], [9.217, 7.17, 18.652], [-0.088, 4.57, 21.678], [4.311, 8.69, 14.174], [7.688, 1.064, 21.879], [10.129, 1.702, 14.791], [2.858, 4.124, 16.756], [9.293, 5.698, 17.147], [1.327, 2.814, 22.161], [5.818, 4.653, 19.431], [8.019, 6.313, 23.692], [5.208, 9.816, 23.64], [7.689, 4.565, 21.878], [3.977, 9.821, 18.66], [4.973, 0.932, 19.566], [7.69, 8.063, 21.879], [5.208, 2.816, 23.641], [3.912, 4.563, 23.267], [3.336, 1.733, 18.516], [0.767, 2.692, 20.089], [3.913, 1.063, 23.268], [10.321, 0.866, 19.553], [6.45, 6.475, 20.077], [-0.087, 8.068, 21.678], [5.162, 4.569, 21.684], [3.915, 5.237, 19.305], [-0.04, 2.815, 23.633], [2.767, 2.815, 23.689], [5.924, 7.899, 18.012], [8.835, 2.172, 19.155], [2.367, 0.106, 17.486], [6.147, 2.737, 20.031], [6.577, 9.813, 22.168], [5.795, 1.207, 17.778], [0.239, 4.714, 18.455], [1.232, 8.8, 17.75], [2.768, 9.814, 23.69], [1.921, 7.745, 16.073], [-0.088, 1.069, 21.676], [2.441, 8.064, 21.875], [1.32, 9.935, 20.06], [9.164, 4.564, 23.263], [6.576, 2.814, 22.167], [5.161, 1.069, 21.683], [4.154, 2.694, 16.818], [6.344, 9.854, 20.004], [2.767, 6.314, 23.688], [7.6, 8.442, 19.003], [2.44, 4.564, 21.877], [5.663, 9.695, 16.966], [10.397, 4.716, 12.061], [0.656, 10.143, 12.725], [7.455, 2.692, 17.537], [1.266, 5.57, 13.386], [7.492, 1.102, 11.408], [8.026, 4.636, 18.668], [8.307, 6.562, 15.757], [1.755, 1.932, 13.927], [5.26, 2.372, 15.192], [9.342, -0.012, 16.038], [2.781, 7.245, 14.3], [0.01, 7.444, 13.355], [4.248, 7.638, 19.485], [5.631, -0.244, 14.902], [0.655, 6.239, 16.446], [0.717, 3.922, 14.64], [6.886, 1.449, 13.28], [7.935, 7.345, 13.927], [3.489, 9.227, 16.085]]}, "notes_on_the_results": {"known_limit": "Where our DFT code holds a lanthanide's 4f shell in the core, it uses pslibrary's PAW files with an added f projector. That projector was set by agreement with VASP, so a repeat in VASP isn't wholly independent. "}, "run_times": ["melt and quench of 2 cells with the learned potential PET-MAD, 64 runs (164 atoms): 2,552 to 5,030 s each on 4 vCPUs (AMD EPYC, Intel Xeon).", "r²SCAN relaxation in our DFT code, 128 runs (164 atoms): 147 to 1,136 s each on 16 vCPUs (AMD EPYC, Intel Xeon).", "HSE06 single point in our DFT code, 4 runs (164 atoms): 464 to 1,301 s each on 16 vCPUs (AMD EPYC, Intel Xeon)."]}